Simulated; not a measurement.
{"formula": "Sr6Mg7", "space_group": "R-3m", "property": "relaxed structure and formation energy", "method": {"name": "r²SCAN", "program": "dft", "known_error": "On alloys and other crystals with few anions or none in our tests, it missed measured formation enthalpies by 0.05 eV per atom and volumes by 1.5% on average. Its competing phases and elements may have used any of our builds. Put on one zero, their energies agreed within 0.13 meV per atom in nine of ten, but about one magnetic run in fifty ended in another state."}, "notes": ["A learned potential took the relaxation's first steps, and DFT finished it. No distortion of lower symmetry was looked for, except any that an order of spins or orbitals brings, so the crystal may be unstable against one.", "The hull is built from a list of measured and predicted phases of these elements, in the same method. Most of those were relaxed by a learned potential and then loosely by DFT, which in a few left the potential's cell as it was.", "The states at the Fermi level are averaged over about 0.1 eV.", "A label such as Sr1 counts that element's sites, in the structure's order.", "The formation energy is relative to fcc Sr (ferromagnetic in r²SCAN, unlike the real metal; the moments lower that metal by about 8 meV per Sr atom) and hcp Mg.", "Our list of phases has no other structure of this formula, so none was compared."], "structure": {"cell": {"a": 6.622, "c": 36.831}, "sites": [["Sr", "6c", 0, 0, 0.1688], ["Sr", "6c", 0, 0, 0.3464], ["Sr", "6c", 0, 0, 0.447], ["Mg", "3a", 0, 0, 0], ["Mg", "18h", 0.1654, 0.8346, 0.9282]], "relaxed_in": "r²SCAN", "before_relaxation": {"source": "a calculated one from the Alexandria database", "space_group": "R-3m", "cell": {"a": 6.523, "c": 37.825}, "sites": [["Sr", "6c", 0, 0, 0.1672], ["Sr", "6c", 0, 0, 0.3481], ["Sr", "6c", 0, 0, 0.4484], ["Mg", "3a", 0, 0, 0], ["Mg", "18h", 0.1661, 0.8339, 0.9288]]}}, "values": {"formation_energy_eV_per_atom": -0.033, "energy_above_hull_meV_per_atom": 57, "cohesive_energy_eV_per_atom": 1.78, "band_gap_eV": 0.0, "states_at_fermi_level_per_eV_per_atom": 0.84, "unenhanced_sommerfeld_coefficient_mJ_per_K2_per_mol_of_atoms": 1.98, "density_g_per_cm3": 2.48, "volume_Å3_per_atom": 35.87, "magnetic_order": "none", "dimensions_of_bonding": 3, "is_polar": false, "nearest_neighbours_Å": {"Mg–Mg": 3.25, "Sr–Mg": 3.65, "Sr–Sr": 3.7}, "neighbours": {"Sr1": "9 Sr (3 at 3.83, 3 at 4.26 and 3 at 4.33 Å) and 6 Mg (3 at 3.92 and 3 at 4.05 Å)", "Sr2": "12 Mg (3 at 3.67, 3 at 3.85 and 6 at 3.95 Å) and 4 Sr (1 at 3.70 and 3 at 3.94 Å)", "Sr3": "6 Mg at 3.65 Å and 8 Sr at 3.70 to 4.33 Å", "Mg1": "6 Mg at 3.25 Å and 6 Sr at 3.85 Å [icosahedron]", "Mg2": "5 Mg (1 at 3.25, 2 at 3.29 and 2 at 3.34 Å) and 7 Sr at 3.65 to 4.05 Å [icosahedron]"}, "lowest_mixture_of_other_formulas": [{"formula": "SrMg2", "space_group": "P6_3/mmc", "share_of_atoms": 0.808, "formation_energy_eV_per_atom": -0.111, "structure_is_from": "the Materials Project"}, {"formula": "Sr", "share_of_atoms": 0.192}], "energy_above_that_mixture_meV_per_atom": 57}, "notes_on_the_results": {"notes": ["The relaxed crystal is itself among the listed phases, one from Alexandria.", "No lower state came from starting with parallel or opposed spins."]}, "run_times": {"relaxation_and_ground_state": ["The learned potential PET-MAD, first guess at the structure, which DFT may not use (13 atoms): 14 s on 4 vCPUs (AMD EPYC).", "r²SCAN single point, 9 runs (13 atoms): from 7 s (81 k-points, light settings) to 38 s (81 k-points, spin-polarised, light settings) on 4 vCPUs (AMD EPYC), summing to 3.4 min.", "r²SCAN single point (26 atoms, 49 k-points, spin-polarised, light settings): 20 s on 16 vCPUs (AMD EPYC).", "r²SCAN relaxation, 2 runs (13 atoms): 12 s (242 k-points, 3 steps) and 15 s (100 k-points, 5 steps) on 16 vCPUs (AMD EPYC).", "r²SCAN single point with band energies (13 atoms, 108 k-points, bands at 68 k-points): 12 s on 16 vCPUs (AMD EPYC).", "Together these used 30 vCPU-minutes."]}}